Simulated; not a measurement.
{"material": "amorphous Al₀.₇B₀.₃O₁.₅ on 4H-SiC", "family": "amorphous insulators on GaN and silicon carbide", "design": {"channel": "4H-SiC", "host": "Al", "guest": "B", "share": 0.3, "nitrogen": 0}, "what": "one cell of amorphous Al₀.₇B₀.₃O₁.₅", "formula": "Al35B15O75", "method": "Quenched from the melt with the learned potential PET-MAD, which also gave the vibrations, and relaxed with its cell in r²SCAN (our DFT code). The gap with vibrations is from one snapshot, so its difference from the gap at rest is noisy. A gap is at Γ. It passes over one filled level for every 20 anions, and up to as many empty ones that are spread over fewer than ten atoms. The optical permittivity is from r²SCAN in VASP.", "check_against_measurements": {"summary": "Barriers for holes were compared with 18 photoemission values from three groups, mostly of simple oxides on GaN. A change of insulator within one group's values was 0.63 eV off, against 1.03 eV for predicting no change, but among the metal oxides alone it was hardly better than predicting no change. Barriers for electrons failed the same check (1.6 eV off, no better than no change), and oxynitrides, the interface's own dipole and the other properties are unchecked.", "properties": {"barrier for holes": {"bar": "missed, with an error in a change of 0.63 eV, where 0.5 was allowed and predicting no change gives 1.03", "least_change_taken_as_resolved": "0.65 eV"}}, "failed": {"barrier for electrons": "an error in a change of 1.63 eV, against a bar of 0.50 and 1.60 for predicting no change"}}, "known_limit": "Against 12 measured cases on GaN and SiC, ten of this method's conduction edges were within about 0.8 eV, as often high as low. MgO's was about 3 eV too low, and that of an oxide of Al and Ti 1.5 eV too high. So a change in the barrier for electrons between insulators was no better than predicting none.", "caveats": ["By our own rule, a cell is partly crystallised if its cations' strongest Bragg peak is over half a perfect crystal's. Glassy ones have 0.15 to 0.4 of it, and some lie between.", "The hybrid's gaps of these glasses can miss those of real films by about 2 eV either way. Silica's is 9.9 eV against a measured 8.9 (Afanas'ev and Stesmans, 2000), and MgO's barriers on GaN are 2.3 eV for holes and 0.1 for electrons, against a measured 1.2 and 2.8 (Supardan and colleagues, 2019)."], "quench_ps": 13.8, "partly_crystallised": false, "density_g_cm3": 2.525, "optical_permittivity_zz": 2.408, "gap_ev": {"r2scan": 4.855, "hse06": 5.981, "dielectric_dependent_pbe0": 8.414, "dielectric_dependent_pbe0_with_vibrations": 8.352}, "cations": {"Al": {"anions_around": 4.371, "median_bond_angstrom": 1.804}, "B": {"anions_around": 3.2, "median_bond_angstrom": 1.39}}, "largest_force_left_ev_angstrom": 0.029, "structure_from_learned_potential": {"lattice_angstrom": [[11.511, 0.0, 0.0], [0.0, 11.511, 0.0], [0.0, 0.0, 11.511]], "sites_fractional": [["Al", 0.0411, 0.778, 0.465], ["O", 0.7622, 0.6472, 0.0526], ["O", 0.81, 0.4434, 0.116], ["O", 0.966, 0.7702, 0.9445], ["Al", 0.8981, 0.6892, 0.8312], ["O", 0.6729, 0.2691, 0.2137], ["O", 0.6405, 0.7926, 0.4235], ["Al", 0.5176, 0.0401, 0.9263], ["O", 0.0855, 0.434, 0.7765], ["B", 0.6452, 0.2908, 0.3234], ["Al", 0.8138, 0.5861, 0.1848], ["O", 0.9191, 0.2676, 0.7354], ["O", 0.8769, 0.5404, 0.4188], ["Al", 0.4017, 0.572, 0.7311], ["O", 0.1984, 0.3843, 0.1736], ["B", 0.0138, 0.8283, 0.689], ["O", 0.5426, 0.2636, 0.3774], ["O", 0.8825, 0.0246, 0.4252], ["O", 0.899, 0.2788, 0.2785], ["O", 0.5182, 0.9481, 0.0512], ["O", 0.4776, 0.6349, 0.3651], ["Al", 0.4042, 0.3261, 0.4018], ["O", 0.0655, 0.6477, 0.3787], ["B", 0.2542, 0.7088, 0.1099], ["O", 0.255, 0.3332, 0.403], ["Al", 0.6625, 0.2626, 0.8653], ["O", 0.7174, 0.3511, 0.4056], ["O", 0.4787, 0.4539, 0.4742], ["B", 0.1219, 0.3871, 0.8783], ["O", 0.9488, 0.0495, 0.2345], ["Al", 0.136, 0.3371, 0.3092], ["Al", 0.7274, 0.0736, 0.0594], ["O", 0.9763, 0.8724, 0.5843], ["Al", 0.3337, 0.4666, 0.1601], ["Al", 0.7804, 0.6749, 0.4309], ["O", 0.1038, 0.1939, 0.367], ["B", 0.3171, 0.8005, 0.9155], ["Al", 0.0448, 0.7358, 0.2394], ["O", 0.2953, 0.6099, 0.1502], ["O", 0.9964, 0.7181, 0.7203], ["Al", 0.3865, 0.8239, 0.6855], ["Al", 0.608, 0.3766, 0.5188], ["Al", 0.5944, 0.9653, 0.6614], ["O", 0.6194, 0.5351, 0.9715], ["O", 0.9592, 0.5958, 0.2248], ["Al", 0.9522, 0.1515, 0.3588], ["O", 0.7667, 0.9341, 0.9947], ["Al", 0.5835, 0.7174, 0.2944], ["O", 0.4075, 0.4494, 0.294], ["Al", 0.8557, 0.965, 0.5604], ["O", 0.5986, 0.7509, 0.9682], ["O", 0.7771, 0.3557, 0.9037], ["O", 0.5217, 0.0736, 0.5922], ["O", 0.8802, 0.7877, 0.4173], ["B", 0.8338, 0.1783, 0.7168], ["O", 0.0606, 0.9152, 0.7594], ["Al", 0.0089, 0.2097, 0.6105], ["O", 0.1511, 0.7565, 0.1309], ["Al", 0.8836, 0.377, 0.4054], ["O", 0.531, 0.8294, 0.6149], ["O", 0.396, 0.562, 0.8779], ["O", 0.1946, 0.0829, 0.8252], ["Al", 0.2051, 0.2073, 0.4928], ["O", 0.5236, 0.2784, 0.6127], ["Al", 0.491, 0.7859, 0.0743], ["O", 0.1079, 0.1813, 0.1004], ["Al", 0.8955, 0.8615, 0.0438], ["Al", 0.8113, 0.2952, 0.1574], ["O", 0.1321, 0.3071, 0.5933], ["O", 0.5973, 0.9596, 0.8165], ["O", 0.6282, 0.1449, 0.9631], ["O", 0.7171, 0.9062, 0.5907], ["O", 0.3384, 0.4333, 0.6895], ["O", 0.7184, 0.636, 0.2929], ["O", 0.381, 0.089, 0.9136], ["O", 0.6971, 0.6797, 0.5741], ["O", 0.3059, 0.943, 0.6558], ["O", 0.7737, 0.7666, 0.805], ["O", 0.9095, 0.82, 0.187], ["O", 0.0302, 0.4365, 0.356], ["O", 0.558, 0.6568, 0.1364], ["B", 0.6339, 0.6468, 0.0348], ["Al", 0.9215, 0.3898, 0.8381], ["O", 0.8771, 0.5389, 0.8643], ["B", 0.4684, 0.172, 0.5698], ["B", 0.6396, 0.5817, 0.6252], ["B", 0.4561, 0.5236, 0.3754], ["O", 0.1719, 0.5626, 0.5835], ["O", 0.1208, 0.0989, 0.5824], ["O", 0.6871, 0.4756, 0.6009], ["B", 0.6361, 0.7972, 0.5443], ["B", 0.2143, 0.6701, 0.595], ["O", 0.0276, 0.3631, 0.9539], ["O", 0.342, 0.7748, 0.0375], ["O", 0.4052, 0.8161, 0.8411], ["O", 0.5324, 0.346, 0.8455], ["O", 0.0678, 0.8616, 0.3377], ["O", 0.3222, 0.6842, 0.6577], ["O", 0.2054, 0.8079, 0.8924], ["O", 0.6591, 0.0218, 0.1865], ["O", 0.7233, 0.183, 0.7495], ["Al", 0.4827, 0.4633, 0.9471], ["Al", 0.1851, 0.4337, 0.6538], ["O", 0.9215, 0.2537, 0.4918], ["O", 0.3445, 0.1973, 0.744], ["B", 0.5733, 0.9494, 0.1622], ["O", 0.533, 0.8513, 0.2191], ["Al", 0.6846, 0.8478, 0.8868], ["O", 0.8473, 0.17, 0.0677], ["Al", 0.1538, 0.3078, 0.0485], ["Al", 0.7688, 0.4978, 0.9731], ["Al", 0.4287, 0.318, 0.7343], ["Al", 0.924, 0.916, 0.3148], ["O", 0.3696, 0.1941, 0.5036], ["O", 0.0039, 0.972, 0.0089], ["O", 0.4225, 0.3996, 0.0648], ["O", 0.5423, 0.5957, 0.6853], ["O", 0.8852, 0.0904, 0.6544], ["Al", 0.077, 0.8768, 0.9103], ["O", 0.2247, 0.3528, 0.9194], ["B", 0.9895, 0.556, 0.3484], ["O", 0.1649, 0.7666, 0.5546], ["Al", 0.1776, 0.0068, 0.6933], ["Al", 0.99, 0.096, 0.0978], ["B", 0.3053, 0.1241, 0.8301]]}, "structure_after_r2scan": {"lattice_angstrom": [[11.364, 0.115, 0.283], [0.115, 11.326, -0.067], [0.283, -0.067, 11.795]], "sites_fractional": [["Al", 0.0483, 0.7773, 0.4579], ["O", 0.764, 0.6498, 0.0539], ["O", 0.8144, 0.4448, 0.1141], ["O", 0.9633, 0.767, 0.939], ["Al", 0.8992, 0.6859, 0.8283], ["O", 0.6756, 0.2734, 0.2129], ["O", 0.6376, 0.7978, 0.4256], ["Al", 0.5118, 0.0442, 0.9353], ["O", 0.0892, 0.4243, 0.7803], ["B", 0.6441, 0.2869, 0.3222], ["Al", 0.8166, 0.5892, 0.1818], ["O", 0.9179, 0.2651, 0.733], ["O", 0.8722, 0.5427, 0.4152], ["Al", 0.3976, 0.575, 0.7361], ["O", 0.2032, 0.3837, 0.1744], ["B", 0.0149, 0.8262, 0.6851], ["O", 0.5415, 0.2493, 0.3716], ["O", 0.886, 0.0254, 0.4244], ["O", 0.8995, 0.279, 0.2779], ["O", 0.5079, 0.9559, 0.0608], ["O", 0.4752, 0.6388, 0.3689], ["Al", 0.4086, 0.3234, 0.4014], ["O", 0.0664, 0.6439, 0.3728], ["B", 0.2563, 0.7054, 0.1054], ["O", 0.2592, 0.3239, 0.3939], ["Al", 0.6623, 0.2627, 0.8717], ["O", 0.7116, 0.3496, 0.4035], ["O", 0.4785, 0.4534, 0.4709], ["B", 0.1254, 0.3835, 0.8816], ["O", 0.9517, 0.0488, 0.2334], ["Al", 0.1403, 0.3304, 0.3064], ["Al", 0.7251, 0.0769, 0.0609], ["O", 0.9795, 0.8676, 0.5822], ["Al", 0.3405, 0.4661, 0.1658], ["Al", 0.777, 0.6812, 0.4254], ["O", 0.106, 0.1876, 0.3664], ["B", 0.3192, 0.796, 0.9127], ["Al", 0.0457, 0.7304, 0.236], ["O", 0.3044, 0.6135, 0.1553], ["O", 0.0008, 0.7147, 0.7172], ["Al", 0.3836, 0.8234, 0.6861], ["Al", 0.6075, 0.3805, 0.5221], ["Al", 0.5928, 0.9673, 0.6711], ["O", 0.6199, 0.5387, 0.9752], ["O", 0.9614, 0.5911, 0.2242], ["Al", 0.9531, 0.1515, 0.3565], ["O", 0.766, 0.9333, 0.9964], ["Al", 0.5801, 0.7248, 0.2977], ["O", 0.4128, 0.45, 0.2952], ["Al", 0.857, 0.9611, 0.5546], ["O", 0.5975, 0.756, 0.9757], ["O", 0.779, 0.3512, 0.9095], ["O", 0.5207, 0.0743, 0.6003], ["O", 0.8803, 0.7937, 0.4169], ["B", 0.832, 0.1753, 0.7159], ["O", 0.0585, 0.9143, 0.7554], ["Al", 0.0044, 0.2126, 0.6024], ["O", 0.1467, 0.7467, 0.1209], ["Al", 0.879, 0.3784, 0.4035], ["O", 0.5293, 0.8328, 0.6186], ["O", 0.3926, 0.5631, 0.8794], ["O", 0.189, 0.0867, 0.8232], ["Al", 0.2067, 0.2043, 0.4885], ["O", 0.5236, 0.2818, 0.6124], ["Al", 0.4864, 0.7915, 0.0835], ["O", 0.1095, 0.1827, 0.1006], ["Al", 0.8945, 0.857, 0.0455], ["Al", 0.8172, 0.2965, 0.1585], ["O", 0.1298, 0.3101, 0.5858], ["O", 0.5961, 0.9617, 0.8237], ["O", 0.6242, 0.1475, 0.9696], ["O", 0.7157, 0.9073, 0.5901], ["O", 0.3375, 0.4348, 0.6943], ["O", 0.7192, 0.6434, 0.2905], ["O", 0.372, 0.0867, 0.915], ["O", 0.6958, 0.6829, 0.5696], ["O", 0.3033, 0.944, 0.6569], ["O", 0.7735, 0.7648, 0.8033], ["O", 0.9087, 0.818, 0.1865], ["O", 0.031, 0.4325, 0.3545], ["O", 0.5572, 0.662, 0.1422], ["B", 0.6335, 0.6509, 0.0397], ["Al", 0.9259, 0.383, 0.8401], ["O", 0.879, 0.5353, 0.864], ["B", 0.4672, 0.1736, 0.5746], ["B", 0.64, 0.5853, 0.6236], ["B", 0.4569, 0.5253, 0.3753], ["O", 0.1726, 0.5594, 0.5841], ["O", 0.1209, 0.099, 0.5803], ["O", 0.6898, 0.4767, 0.5981], ["B", 0.6345, 0.8028, 0.545], ["B", 0.2167, 0.6679, 0.5905], ["O", 0.0278, 0.3584, 0.9557], ["O", 0.3426, 0.7726, 0.0323], ["O", 0.4075, 0.811, 0.8352], ["O", 0.5336, 0.3485, 0.8453], ["O", 0.0713, 0.8582, 0.3297], ["O", 0.317, 0.6838, 0.6598], ["O", 0.206, 0.8029, 0.8923], ["O", 0.6531, 0.0269, 0.1863], ["O", 0.7207, 0.1801, 0.7552], ["Al", 0.4828, 0.4683, 0.9475], ["Al", 0.1862, 0.4306, 0.6546], ["O", 0.9171, 0.2569, 0.4894], ["O", 0.3486, 0.198, 0.75], ["B", 0.5645, 0.957, 0.1668], ["O", 0.5241, 0.8589, 0.225], ["Al", 0.6853, 0.8494, 0.89], ["O", 0.8498, 0.1675, 0.07], ["Al", 0.1567, 0.3113, 0.051], ["Al", 0.7709, 0.4971, 0.9761], ["Al", 0.431, 0.3205, 0.7397], ["Al", 0.9258, 0.9158, 0.3122], ["O", 0.3697, 0.1964, 0.5108], ["O", 0.0046, 0.9681, 0.0085], ["O", 0.4288, 0.3997, 0.0646], ["O", 0.54, 0.5988, 0.6861], ["O", 0.8831, 0.089, 0.6468], ["Al", 0.0746, 0.8743, 0.9024], ["O", 0.2298, 0.3569, 0.9233], ["B", 0.989, 0.5528, 0.3456], ["O", 0.174, 0.7631, 0.5398], ["Al", 0.1735, 0.0129, 0.6927], ["Al", 0.9935, 0.0934, 0.0977], ["B", 0.3021, 0.1241, 0.8312]]}, "run_times": ["r²SCAN and HSE06 on the channel's crystal in our DFT code (8 atoms): 8 s on 16 vCPUs (Intel Xeon).", "melt, quench and vibrations of the glass with PET-MAD, 6 runs (125 atoms): 1,975 to 2,068 s each on 4 vCPUs (AMD EPYC).", "r²SCAN relaxation of the glass in our DFT code, 6 runs (125 atoms): 173 to 475 s each on 16 vCPUs (AMD EPYC, Intel Xeon).", "levels of the glass in our DFT code, once with HSE06 and twice with dielectric-dependent PBE0, 6 runs (125 atoms): 209 to 806 s each on 16 vCPUs (AMD EPYC).", "melt and quench of the insulator on the channel with PET-MAD, 10 runs (295 atoms): 1,276 to 2,030 s each on 16 vCPUs (AMD EPYC).", "r²SCAN relaxation of the stack in our DFT code, 10 runs (391 atoms): 127 to 866 s each on 16 vCPUs (AMD EPYC, Intel Xeon)."]}